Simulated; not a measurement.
{"series": "Guests put into the same voids of amorphous Zr₄₁Si₁₁N₄₈, in which only the guest changes", "guest": "Cu", "host": "amorphous Zr₄₁Si₁₁N₄₈", "what": "One extra Cu atom, put in turn into each cell's roomiest void and the roomiest that lies 4.5 Å or more from that, and the lowest way that was found out of the place in which it comes to rest. That can be the site of a host atom, which it has pushed away. These are single hops, often uphill or with neighbours moving too, and not a path across the film.", "method": "Plane-wave PAW DFT in our DFT code, in neutral cells at the host's own lattice, with a Gaussian smearing of 0.1 eV and no vibrational terms. r²SCAN relaxed the atoms to about 0.025 eV/Å, and ran climbing-image elastic bands to 0.06, at the one k-point (¼, ¼, ¼) and without the program's default test that a top has only one unstable direction. Its energies are single points with a search for lower electronic states, on a shifted 2×2×2 mesh, with a smooth cutoff centred on 510 eV, and are extrapolated to no smearing. PBEsol and RPBE have the same structures, scaled to the host's volume in that functional, with no relaxation or search of their own, so a very low barrier can come out negative. They start from r²SCAN's state, or for a foreign guest from V to Ni afresh, with a moment on it.", "search": "The learned potential PET-MAD-S 1.6 let the guest fall, up to six times, to any lower state that it found within 2 Å or behind a barrier under 0.3 eV. It then pulled it in up to 16 directions until it rested in a well 2 Å or more away, and relaxed up to six of those paths. r²SCAN ran up to four of the lowest. From r²SCAN's start, another learned potential then made bands to up to 32 points around the guest, and r²SCAN ran up to three of the lowest. Where r²SCAN met a lower start, both searches proposed again from there, for up to six rounds in all. r²SCAN's lowest band from the last start that moves the guest 1.8 Å or more is given, with any that ends in a well preferred. In 1 of the voids a like guest's result pointed to a much lower path or site, so its path, or its whole structure with this guest in its place, was tried too, with more rounds from any lower start. ", "definitions": "The solution energy is the cell's with the guest, less the host's and that of an atom of the guest's element. Where the host relaxed to a lower state once the guest was taken out, that state is the reference (host_settled_by_eV). The barrier is the path's top over its start, and the top over the element is the sum of those two. Any settling of the glass along the path counts in its top and end. An element's reference is its crystal, relaxed in each functional: face-centred cubic Cu. A rate is (kT/h) exp(−barrier/kT), with that prefactor assumed, for a guest that is already at the start. It ignores the hop back, and so is no rate of diffusion. Neighbours lie within 0.45 Å of the sum of the two covalent radii. Charges and volumes are Bader's, and are null where the program warned of unstable basins at or beside the guest, and for Be, whose charges proved erratic. Moments are Hirshfeld's, and in a host that is otherwise no magnet a small one on the cell alone may be an artefact. atoms_near lists those within 3.6 Å of the guest, by their x, y and z from it in Å. band is at the one k-point, and gives each image's distance of the guest from its start in Å, and its energy in eV. Of the other bands, an unfinished one was usually stopped as too high, so its top is no saddle, and one to no well ends under 0.05 eV below its top. band's_warnings are the program's own codes. estimated_change_at_a_relaxed_volume_eV comes from the pressures and the bulk modulus, and isn't included in any value.", "lab_check": "This missed its check. It rests on three loose measurements of Cu's activation energy, with a mark of 25% on average. The last probably includes the energy of solution, and our mean top over the element is 58% under it. We found no value that we could use for amorphous Ta–N, Ta–Si–N, Ti–Si–N, W–N or a carbide. In 32 scored cases in metallic glasses the same barrier was on average 53% off, and too low in all. So these single hops' barriers and rates shouldn't be taken for those of long-range diffusion. No solution energy was checked.", "known_errors": "Sites differ, so in nitrides and carbides a case's mean solution energy has a standard error of about 0.24 eV (34% of its typical size), and its mean barrier one of 0.23 eV (18%). In other hosts those are 0.16 eV (26%) and 0.18 eV (16%). A missed path leaves a barrier too high, and a missed site leaves a solution energy too high and usually its barrier too low. A settling of the glass that no run exposed counts as binding, and leaves a solution energy too low. The later rounds of the search lowered the first round's top by over 0.1 eV in 161 of 791 voids. In 5% of hops the motion across the top is chiefly the host's, so the barrier of the guest's own step may differ. In 15 cases, a search twice as hard from another seed moved 90 solution energies by a mean of 0.24 eV (31% of their mean size): 22 down and 14 up by over 0.1 eV, and at worst by 2.0. It moved 88 barriers by a mean of 0.29 eV (22% of their mean size): 22 down and 24 up by over 0.1 eV, and at worst by 2.5. It moved those 15 cases' mean barriers by a mean of 0.16 eV (12% of their mean size). Going from the one k-point to the mesh moved 1309 barriers of voids and vacancies by a mean of 0.05 eV (5% of their mean size), and a 3×3×3 mesh then moved 16 voids' barriers by a mean of 0.02 eV (1% of their mean size). VASP's r²SCAN, on the same structures, differed from 23 barriers by a mean of 0.005 eV (0.5% of their mean size). The test of a top's order left 13 voids' barriers unchanged, 12 of them in metallic glasses. Three more, in trial cells of nitrides, gave no comparison, as the repeat found a lower start. No larger cell was tried.", "the_host": {"cells": "3 periodic cells with no surface, chosen from four or five for a low energy and no strong Bragg peak, though so small a cell can be partly ordered or demixed. Learned potentials quenched them from the melt (NEP89, under 1 GPa, at about 100 and 500 K/ps; PET-MAD-S 1.6 at about 200 K/ps), with springs to keep hot anions from pairing. The learned PET-MAD-S 1.6 annealed each briefly and kept whichever of 430 or more local disturbances, swaps of unlike atoms among them, lowered it, and r²SCAN relaxed it to about zero stress. Such a glass can still settle further, and a deposited film can be more porous, less pure or crystalline.", "atoms_in_a_cell": {"N": 54, "Si": 12, "Zr": 46}, "in_r²SCAN_without_spin": {"density_g_cm3": 5.44, "one_cell's_rough_bulk_modulus_GPa": 140, "states_at_the_Fermi_level_per_eV_and_atom": 0.15}}, "over_the_voids": {"solution_energy_eV": {"count": 6, "mean": {"r²SCAN": 0.55, "PBEsol": 0.35, "RPBE": 0.66}, "r²SCAN's_range": [0.11, 1.36], "r²SCAN's_standard_error": 0.22, "methods'_agreement_beyond_0.05_eV": {"on_each_member's_sign": {"agree": 3, "disagree": 0, "too_close_to_tell": 3}, "on_each_pair's_order": {"agree": 13, "disagree": 0, "too_close_to_tell": 2}}}, "barrier_eV": {"count": 6, "mean": {"r²SCAN": 0.71, "PBEsol": 0.69, "RPBE": 0.62}, "r²SCAN's_range": [0.09, 1.38], "r²SCAN's_standard_error": 0.17, "methods'_agreement_beyond_0.05_eV": {"on_each_member's_sign": {"agree": 5, "disagree": 0, "too_close_to_tell": 1}, "on_each_pair's_order": {"agree": 14, "disagree": 0, "too_close_to_tell": 1}}}, "top_over_the_element_eV": {"count": 6, "mean": {"r²SCAN": 1.26, "PBEsol": 1.04, "RPBE": 1.28}, "r²SCAN's_range": [0.95, 1.87], "r²SCAN's_standard_error": 0.15, "methods'_agreement_beyond_0.05_eV": {"on_each_member's_sign": {"agree": 6, "disagree": 0}, "on_each_pair's_order": {"agree": 11, "disagree": 0, "too_close_to_tell": 4}}}}, "voids": [{"cell": 1, "solution_energy_eV": {"r²SCAN": 1.36, "PBEsol": 1.15, "RPBE": 1.4}, "barrier_eV": {"r²SCAN": 0.51, "PBEsol": 0.48, "RPBE": 0.41}, "top_over_the_element_eV": {"r²SCAN": 1.87, "PBEsol": 1.63, "RPBE": 1.81}, "end_over_start_eV": {"r²SCAN": 0.25, "PBEsol": 0.21, "RPBE": 0.19}, "log10_of_the_hop's_rate_per_s": {"100 °C": {"r²SCAN": 6.0, "PBEsol": 6.4, "RPBE": 7.4, "spread": 1.4}, "400 °C": {"r²SCAN": 9.3, "PBEsol": 9.5, "RPBE": 10.1, "spread": 0.8}}, "in_r²SCAN": {"start's_distance_from_the_void_Å": 2.3, "at_the_start": {"neighbours": {"N": {"count": 2, "shortest_Å": 2.03, "mean_Å": 2.08}, "Si": {"count": 2, "shortest_Å": 2.46, "mean_Å": 2.58}, "Zr": {"count": 6, "shortest_Å": 2.59, "mean_Å": 3.01}}, "charge_e": 0.07, "volume_Å³": 15.2, "moment_μB": 0.0, "atoms_near": "N 1.60 -0.80 -0.97; N 0.14 2.03 -0.61; Si -1.24 0.08 2.12; Zr -2.09 1.51 -0.22; Si 2.59 -0.61 0.41; N 2.31 0.96 1.14; Zr 0.52 2.31 1.52; Zr 0.74 -2.73 0.09; Zr 1.98 1.40 -1.71; N -1.26 -2.92 0.43; N 2.16 -1.79 1.56; N 0.08 0.05 3.29; Zr 0.83 -1.41 -2.91; N -3.36 -0.16 -0.61; Zr -2.96 -1.70 0.84"}, "host_atoms_displaced_over_1_Å_at_the_start": {}, "rise_in_the_cell's_pressure_on_insertion_GPa": 0.5, "estimated_change_at_a_relaxed_volume_eV": {"solution_energy": -0.01, "barrier": -0.01}, "at_the_top": {"neighbours": {"N": {"count": 2, "shortest_Å": 2.03, "mean_Å": 2.18}, "Si": {"count": 1, "shortest_Å": 2.19, "mean_Å": 2.19}, "Zr": {"count": 5, "shortest_Å": 2.61, "mean_Å": 3.05}}, "charge_e": -0.08, "volume_Å³": 16.0, "moment_μB": 0.0, "atoms_near": "N -0.78 -1.77 -0.63; Si -1.15 1.17 1.44; N 2.15 -0.76 0.44; Zr 1.23 -1.92 -1.27; N 0.36 0.99 2.40; Zr -2.64 -0.73 -0.25; Si 2.89 0.27 -0.72; N 2.13 0.00 -2.20; Zr -1.59 2.36 -1.34; N 2.66 1.88 -0.04; Zr 0.86 3.15 0.37; Zr 2.52 0.79 2.20; N 0.52 3.02 -1.73; N -2.99 0.79 -1.71; Zr -1.01 -3.24 0.99"}, "moving_most_across_the_top": "the guest", "at_the_end": {"neighbours": {"N": {"count": 3, "shortest_Å": 2.04, "mean_Å": 2.18}, "Si": {"count": 1, "shortest_Å": 2.28, "mean_Å": 2.28}, "Zr": {"count": 6, "shortest_Å": 2.61, "mean_Å": 2.89}}, "charge_e": -0.03, "volume_Å³": 14.0, "moment_μB": 0.0}, "jump_Å": 2.42, "neighbours_left_behind": 7, "other_atoms_that_moved_over_1_Å": [], "band": [[0.0, 0.0], [0.3, 0.14], [0.8, 0.31], [1.1, 0.46], [1.5, 0.54], [2.0, 0.39], [2.4, 0.29]], "other_bands'_tops_eV": ["0.54", "0.66", "0.66 (unfinished)", "0.69 (unfinished)", "0.95 (unfinished)", "0.95 (unfinished)"], "moved_with_spin": false, "rise_in_the_cell's_pressure_from_start_to_top_GPa": 0.31}}, {"cell": 1, "solution_energy_eV": {"r²SCAN": 1.11, "PBEsol": 0.89, "RPBE": 1.24}, "barrier_eV": {"r²SCAN": 0.09, "PBEsol": 0.03, "RPBE": 0.04}, "top_over_the_element_eV": {"r²SCAN": 1.2, "PBEsol": 0.92, "RPBE": 1.28}, "end_over_start_eV": {"r²SCAN": -0.01, "PBEsol": -0.02, "RPBE": 0.04}, "log10_of_the_hop's_rate_per_s": {"100 °C": {"r²SCAN": 11.7, "PBEsol": 12.5, "RPBE": 12.4, "spread": 0.8}, "400 °C": {"r²SCAN": 12.5, "PBEsol": 12.9, "RPBE": 12.8, "spread": 0.4}}, "in_r²SCAN": {"start's_distance_from_the_void_Å": 1.3, "at_the_start": {"neighbours": {"N": {"count": 3, "shortest_Å": 2.05, "mean_Å": 2.12}, "Zr": {"count": 8, "shortest_Å": 2.66, "mean_Å": 3.0}}, "charge_e": -0.14, "volume_Å³": 16.3, "moment_μB": 0.0, "atoms_near": "N 1.40 0.83 1.25; N -2.00 0.66 -0.06; N 0.10 0.87 -2.03; Zr -1.65 -0.83 -1.92; Zr 0.40 -0.68 2.56; Zr 1.74 1.93 -0.81; Zr -2.33 -1.50 0.98; Zr 1.55 -0.65 -2.65; Zr -1.57 2.22 -1.62; Zr -2.27 1.47 1.89; N 3.08 0.04 -1.20; N -1.70 -2.77 -0.72; N -1.75 -0.39 2.83; Zr 3.26 -0.32 0.91; N 2.12 -1.79 2.05; N -0.17 -2.02 -2.95"}, "host_atoms_displaced_over_1_Å_at_the_start": {}, "rise_in_the_cell's_pressure_on_insertion_GPa": 0.14, "estimated_change_at_a_relaxed_volume_eV": {"solution_energy": 0.0, "barrier": 0.0}, "at_the_top": {"neighbours": {"N": {"count": 3, "shortest_Å": 1.86, "mean_Å": 2.07}, "Zr": {"count": 7, "shortest_Å": 2.63, "mean_Å": 2.91}}, "charge_e": 0.24, "volume_Å³": 14.1, "moment_μB": 0.0, "atoms_near": "N -1.82 -0.08 -0.39; N 1.65 0.04 0.90; N 0.32 0.16 -2.45; Zr 2.02 1.16 -1.21; Zr -2.09 0.72 1.63; Zr 0.60 -1.50 2.23; Zr -1.35 1.54 -2.03; Zr -1.41 -1.52 -2.23; Zr 1.49 1.96 1.89; N -1.55 -1.15 2.52; Zr -2.21 -2.21 0.66; N -0.49 1.82 2.59; Si 0.38 3.23 -0.62"}, "moving_most_across_the_top": "the guest", "at_the_end": {"neighbours": {"N": {"count": 3, "shortest_Å": 2.01, "mean_Å": 2.11}, "Si": {"count": 1, "shortest_Å": 2.39, "mean_Å": 2.39}, "Zr": {"count": 6, "shortest_Å": 2.58, "mean_Å": 2.86}}, "charge_e": 0.04, "volume_Å³": 12.5, "moment_μB": 0.0}, "jump_Å": 2.04, "neighbours_left_behind": 5, "other_atoms_that_moved_over_1_Å": [], "band": [[0.0, 0.0], [0.3, 0.04], [0.8, 0.15], [0.9, 0.15], [1.2, 0.15], [1.7, 0.1], [2.0, 0.04]], "other_bands'_tops_eV": ["0.15", "0.15", "0.38", "0.39 (unfinished)", "0.39 (unfinished)"], "moved_with_spin": false, "rise_in_the_cell's_pressure_from_start_to_top_GPa": 0.26}}, {"cell": 2, "solution_energy_eV": {"r²SCAN": 0.11, "PBEsol": -0.05, "RPBE": 0.2}, "barrier_eV": {"r²SCAN": 1.38, "PBEsol": 1.17, "RPBE": 1.33}, "top_over_the_element_eV": {"r²SCAN": 1.49, "PBEsol": 1.12, "RPBE": 1.53}, "end_over_start_eV": {"r²SCAN": 0.76, "PBEsol": 0.58, "RPBE": 0.78}, "log10_of_the_hop's_rate_per_s": {"100 °C": {"r²SCAN": -5.7, "PBEsol": -2.9, "RPBE": -5.1, "spread": 2.8}, "400 °C": {"r²SCAN": 2.8, "PBEsol": 4.4, "RPBE": 3.2, "spread": 1.6}}, "in_r²SCAN": {"start's_distance_from_the_void_Å": 1.2, "at_the_start": {"neighbours": {"N": {"count": 1, "shortest_Å": 2.0, "mean_Å": 2.0}, "Si": {"count": 2, "shortest_Å": 2.3, "mean_Å": 2.33}, "Zr": {"count": 6, "shortest_Å": 2.82, "mean_Å": 3.07}}, "charge_e": -0.09, "volume_Å³": 15.6, "moment_μB": 0.0, "cell's_moment_μB": 0.7, "atoms_near": "N -1.92 -0.12 -0.56; Si 1.77 -1.44 0.22; Si 0.96 2.17 0.02; Zr -0.89 1.15 -2.41; Zr -2.32 1.62 0.54; Zr 2.24 0.31 -1.83; N 0.31 -0.59 -2.94; Zr -2.31 -2.03 0.63; Zr 0.39 -2.57 -1.94; N -1.41 -1.36 2.60; N -0.89 -3.16 -0.50; Zr 2.94 0.93 1.52"}, "host_atoms_displaced_over_1_Å_at_the_start": {}, "rise_in_the_cell's_pressure_on_insertion_GPa": 0.27, "estimated_change_at_a_relaxed_volume_eV": {"solution_energy": 0.0, "barrier": -0.01}, "at_the_top": {"neighbours": {"N": {"count": 3, "shortest_Å": 1.84, "mean_Å": 1.91}, "Zr": {"count": 5, "shortest_Å": 2.47, "mean_Å": 2.92}}, "charge_e": 0.54, "volume_Å³": 12.0, "moment_μB": 0.0, "cell's_moment_μB": 0.5, "atoms_near": "N -1.20 1.13 0.83; N 1.25 0.51 -1.38; N 0.16 -1.76 0.85; Zr 1.75 -1.65 -0.55; Zr 0.02 2.46 -0.97; Zr -1.45 -0.84 2.12; N -1.37 -1.55 -2.22; N -1.76 1.80 -1.99; Si 2.85 -0.29 1.62; Zr -3.14 1.12 -0.30; Zr 3.10 1.48 -0.33"}, "moving_most_across_the_top": "the guest", "at_the_end": {"neighbours": {"N": {"count": 4, "shortest_Å": 1.92, "mean_Å": 2.16}, "Zr": {"count": 6, "shortest_Å": 2.73, "mean_Å": 2.87}}, "charge_e": 0.47, "volume_Å³": 11.6, "moment_μB": 0.0, "cell's_moment_μB": 0.3}, "jump_Å": 3.18, "neighbours_left_behind": 5, "other_atoms_that_moved_over_1_Å": [], "band": [[0.0, 0.0], [0.4, 0.24], [1.0, 0.73], [1.6, 1.21], [2.1, 1.38], [2.7, 1.11], [3.2, 0.76]], "other_bands'_tops_eV": ["1.38", "1.76 (unfinished)", "1.77 (unfinished)", "2.01 (unfinished)"], "moved_with_spin": false, "rise_in_the_cell's_pressure_from_start_to_top_GPa": 0.4}}, {"cell": 2, "solution_energy_eV": {"r²SCAN": 0.26, "PBEsol": 0.02, "RPBE": 0.37}, "barrier_eV": {"r²SCAN": 0.7, "PBEsol": 0.76, "RPBE": 0.62}, "top_over_the_element_eV": {"r²SCAN": 0.96, "PBEsol": 0.79, "RPBE": 1.0}, "end_over_start_eV": {"r²SCAN": 0.55, "PBEsol": 0.64, "RPBE": 0.5}, "log10_of_the_hop's_rate_per_s": {"100 °C": {"r²SCAN": 3.4, "PBEsol": 2.6, "RPBE": 4.5, "spread": 1.9}, "400 °C": {"r²SCAN": 7.9, "PBEsol": 7.4, "RPBE": 8.5, "spread": 1.1}}, "in_r²SCAN": {"start's_distance_from_the_void_Å": 1.9, "at_the_start": {"neighbours": {"N": {"count": 3, "shortest_Å": 2.07, "mean_Å": 2.14}, "Si": {"count": 1, "shortest_Å": 2.31, "mean_Å": 2.31}, "Zr": {"count": 6, "shortest_Å": 2.82, "mean_Å": 3.05}}, "charge_e": 0.21, "volume_Å³": 14.1, "moment_μB": 0.0, "atoms_near": "N -0.25 -0.06 -2.05; N -1.61 1.23 0.51; N -0.85 -2.08 0.32; Si 0.94 -0.41 2.07; Zr 0.16 -2.30 -1.62; Zr 0.14 2.13 1.85; Zr -2.11 -0.91 1.73; Si 1.15 0.96 -2.46; Zr -2.51 -0.20 -1.55; Zr -1.34 2.87 -1.06; N 1.00 2.61 -1.89; N 2.15 -2.59 -0.63; Zr 0.78 -3.22 1.14"}, "host_atoms_displaced_over_1_Å_at_the_start": {}, "rise_in_the_cell's_pressure_on_insertion_GPa": 0.21, "estimated_change_at_a_relaxed_volume_eV": {"solution_energy": 0.0, "barrier": 0.0}, "at_the_top": {"neighbours": {"N": {"count": 1, "shortest_Å": 2.11, "mean_Å": 2.11}, "Si": {"count": 1, "shortest_Å": 2.24, "mean_Å": 2.24}, "Zr": {"count": 4, "shortest_Å": 2.67, "mean_Å": 2.84}}, "charge_e": -0.17, "volume_Å³": 17.1, "moment_μB": 0.0, "cell's_moment_μB": 0.5, "atoms_near": "N 2.06 -0.44 -0.13; Si -1.33 1.01 -1.49; N -0.01 -2.58 0.27; Zr 1.38 -1.48 1.74; Zr 1.22 -2.01 -1.59; Zr 2.23 1.50 0.98; Si -1.08 -0.42 2.72; Zr -1.98 -2.16 -0.69; N -2.69 -0.10 -1.42; N -1.38 2.68 -0.95; N -0.71 -1.71 -2.70; N 1.87 0.37 2.67; N 0.89 3.24 1.16; Zr 2.95 0.57 -1.93"}, "moving_most_across_the_top": "the guest", "at_the_end": {"neighbours": {"N": {"count": 1, "shortest_Å": 1.93, "mean_Å": 1.93}, "Si": {"count": 1, "shortest_Å": 2.18, "mean_Å": 2.18}, "Zr": {"count": 6, "shortest_Å": 2.67, "mean_Å": 3.02}}, "charge_e": -0.28, "volume_Å³": 18.4, "moment_μB": 0.0, "cell's_moment_μB": 0.4}, "jump_Å": 3.03, "neighbours_left_behind": 9, "other_atoms_that_moved_over_1_Å": [], "band": [[0.0, 0.0], [0.7, 0.32], [1.3, 0.47], [1.8, 0.58], [2.4, 0.72], [2.7, 0.64], [3.0, 0.56]], "other_bands'_tops_eV": ["0.72", "1.01 (unfinished)", "1.05 (unfinished)", "1.35 (unfinished)"], "moved_with_spin": false, "rise_in_the_cell's_pressure_from_start_to_top_GPa": 0.21}}, {"cell": 3, "solution_energy_eV": {"r²SCAN": 0.29, "PBEsol": 0.14, "RPBE": 0.41}, "barrier_eV": {"r²SCAN": 0.67, "PBEsol": 0.72, "RPBE": 0.59}, "top_over_the_element_eV": {"r²SCAN": 0.95, "PBEsol": 0.86, "RPBE": 1.0}, "end_over_start_eV": {"r²SCAN": -0.28, "PBEsol": -0.18, "RPBE": -0.18}, "log10_of_the_hop's_rate_per_s": {"100 °C": {"r²SCAN": 3.9, "PBEsol": 3.2, "RPBE": 4.9, "spread": 1.7}, "400 °C": {"r²SCAN": 8.2, "PBEsol": 7.8, "RPBE": 8.7, "spread": 0.9}}, "host_settled_by_eV": {"r²SCAN": 0.12}, "in_r²SCAN": {"start's_distance_from_the_void_Å": 1.9, "at_the_start": {"neighbours": {"N": {"count": 2, "shortest_Å": 1.92, "mean_Å": 1.96}, "Si": {"count": 2, "shortest_Å": 2.36, "mean_Å": 2.39}, "Zr": {"count": 5, "shortest_Å": 2.75, "mean_Å": 3.02}}, "charge_e": 0.2, "volume_Å³": 13.0, "moment_μB": 0.0, "atoms_near": "N -0.22 -0.43 1.86; N 0.94 -0.85 -1.55; Si 2.29 -0.20 -0.55; Si -0.15 2.40 -0.24; Zr -2.36 0.89 -1.08; N -2.12 -1.19 -1.30; Zr -1.43 1.42 2.11; Zr 1.73 0.69 2.38; Zr 1.13 1.26 -2.51; Si -1.24 -1.78 2.14; Zr -0.78 -1.57 -2.90; N -3.25 1.21 0.82"}, "host_atoms_displaced_over_1_Å_at_the_start": {"N": 1}, "rise_in_the_cell's_pressure_on_insertion_GPa": 0.62, "estimated_change_at_a_relaxed_volume_eV": {"solution_energy": -0.03, "barrier": -0.01}, "at_the_top": {"neighbours": {"N": {"count": 1, "shortest_Å": 2.3, "mean_Å": 2.3}, "Si": {"count": 2, "shortest_Å": 2.19, "mean_Å": 2.22}, "Zr": {"count": 5, "shortest_Å": 2.84, "mean_Å": 2.96}}, "charge_e": -0.58, "volume_Å³": 17.4, "moment_μB": 0.0, "atoms_near": "Si 1.88 -1.07 -0.38; Si -1.24 1.88 0.09; N 0.60 -1.61 -1.52; Zr -1.65 0.40 2.28; Zr -2.70 -0.18 -0.86; Zr 1.41 -0.44 2.43; Zr 1.01 0.22 -2.69; N 0.10 -2.03 2.54; N 0.17 1.07 3.20; Zr 3.04 1.51 -0.35; N 2.55 1.60 1.67; N -2.64 -1.56 1.67; Zr 0.67 2.78 2.05; Si -1.39 2.23 -2.38; N -2.48 -2.20 -1.40"}, "moving_most_across_the_top": "the guest", "at_the_end": {"neighbours": {"N": {"count": 1, "shortest_Å": 1.99, "mean_Å": 1.99}, "Si": {"count": 3, "shortest_Å": 2.27, "mean_Å": 2.3}, "Zr": {"count": 5, "shortest_Å": 2.83, "mean_Å": 2.98}}, "charge_e": -0.33, "volume_Å³": 14.0, "moment_μB": 0.0}, "jump_Å": 3.62, "neighbours_left_behind": 7, "other_atoms_that_moved_over_1_Å": ["N 1.1", "Si 1.0"], "band": [[0.0, 0.0], [0.2, 0.15], [0.2, 0.36], [0.9, 0.7], [1.7, 0.63], [2.2, 0.26], [2.9, 0.53], [3.3, 0.59], [3.9, 0.3], [3.7, -0.17], [3.6, -0.31]], "other_bands'_tops_eV": ["0.70", "1.12", "1.12", "1.53 (unfinished)"], "proposed_paths_that_gave_no_band": 1, "moved_with_spin": false, "rise_in_the_cell's_pressure_from_start_to_top_GPa": 0.11}}, {"cell": 3, "doubts": ["Some of these results are doubtful; see the notes after them."], "solution_energy_eV": {"r²SCAN": 0.19, "PBEsol": -0.05, "RPBE": 0.3}, "barrier_eV": {"r²SCAN": 0.91, "PBEsol": 0.99, "RPBE": 0.74}, "top_over_the_element_eV": {"r²SCAN": 1.09, "PBEsol": 0.94, "RPBE": 1.04}, "end_over_start_eV": {"r²SCAN": 0.53, "PBEsol": 0.58, "RPBE": 0.42}, "log10_of_the_hop's_rate_per_s": {"100 °C": {"r²SCAN": 0.6, "PBEsol": -0.4, "RPBE": 2.9, "spread": 3.3}, "400 °C": {"r²SCAN": 6.4, "PBEsol": 5.8, "RPBE": 7.6, "spread": 1.8}}, "host_settled_by_eV": {"r²SCAN": 0.37}, "in_r²SCAN": {"start's_distance_from_the_void_Å": 2.6, "at_the_start": {"neighbours": {"N": {"count": 2, "shortest_Å": 1.89, "mean_Å": 1.96}, "Si": {"count": 1, "shortest_Å": 2.37, "mean_Å": 2.37}, "Zr": {"count": 7, "shortest_Å": 2.69, "mean_Å": 3.03}}, "charge_e": -0.04, "volume_Å³": 15.4, "moment_μB": 0.1, "cell's_moment_μB": 0.8, "atoms_near": "N 1.01 -0.07 1.60; N 0.21 1.70 -1.06; Si 0.00 -2.14 -1.03; Zr 0.96 0.14 -2.51; Zr -2.62 -1.05 0.13; Zr 0.38 -2.09 2.01; Zr -2.01 1.86 -1.23; Zr 1.58 2.54 0.25; Zr 3.03 -0.50 1.09; N -1.64 -2.42 1.52; N -2.75 -0.10 -1.84; N 3.20 1.37 -0.07; Zr 0.74 1.19 3.19"}, "host_atoms_displaced_over_1_Å_at_the_start": {"N": 1, "Si": 1}, "rise_in_the_cell's_pressure_on_insertion_GPa": 0.51, "estimated_change_at_a_relaxed_volume_eV": {"solution_energy": -0.01, "barrier": -0.01}, "at_the_top": {"neighbours": {"N": {"count": 1, "shortest_Å": 2.12, "mean_Å": 2.12}, "Si": {"count": 1, "shortest_Å": 2.27, "mean_Å": 2.27}, "Zr": {"count": 5, "shortest_Å": 2.62, "mean_Å": 2.92}}, "charge_e": -0.41, "volume_Å³": 18.1, "moment_μB": 0.0, "atoms_near": "N -1.52 -0.59 1.36; Si -0.21 -0.70 -2.15; N 0.71 1.76 1.63; Zr 0.22 -0.33 2.59; Zr 2.11 -1.65 -0.89; Zr 0.68 1.81 -2.29; Zr -2.91 0.68 0.38; Zr 2.69 1.07 1.19; N 0.82 -2.35 2.35; N -0.18 3.32 -0.97; N 3.57 -0.13 -0.31"}, "moving_most_across_the_top": "the guest", "at_the_end": {"neighbours": {"N": {"count": 2, "shortest_Å": 2.03, "mean_Å": 2.2}, "Si": {"count": 2, "shortest_Å": 2.25, "mean_Å": 2.28}, "Zr": {"count": 5, "shortest_Å": 2.72, "mean_Å": 2.86}}, "charge_e": -0.42, "volume_Å³": 15.8, "moment_μB": 0.0}, "jump_Å": 3.1, "neighbours_left_behind": 7, "other_atoms_that_moved_over_1_Å": [], "band": [[0.0, 0.0], [0.5, 0.24], [1.1, 0.47], [1.7, 0.85], [2.4, 0.66], [2.9, 0.58], [3.1, 0.49]], "other_bands'_tops_eV": ["0.85", "0.85", "0.85", "1.07", "1.15 (to no well)"], "moved_with_spin": false, "rise_in_the_cell's_pressure_from_start_to_top_GPa": 0.3}, "notes_on_the_results": {"doubts": ["The host settled by 0.4 eV around this guest, so its cell is no longer quite the one that other guests met."]}}], "run_times": ["a search for paths on the learned potential PET-MAD-S 1.6 (113 atoms): 1,633 s on 16 vCPUs (Intel Xeon).", "r²SCAN relaxations and elastic bands in our DFT code, for a guest in a void, 17 runs (113 atoms): 29 to 98 s each on one H200.", "searches for saddles and their ends with a learned potential, and not DFT, 9 runs (113 atoms): 28 to 109 s each on one shared H100.", "a search for paths on the learned potential PET-MAD-S 1.6, 4 runs (113 atoms): 689 to 1,516 s each on 4 vCPUs (AMD EPYC, Intel Xeon).", "searches for lower electronic states, and single points in r²SCAN, PBEsol and RPBE, in our DFT code, 9 runs (112 to 113 atoms): 25 to 107 s each on one H200.", "r²SCAN relaxations and elastic bands in our DFT code, for a guest in a void, 3 runs (113 atoms): 41 to 104 s each on one H100.", "searches for lower electronic states, and single points in r²SCAN, PBEsol and RPBE, in our DFT code, 2 runs (112 to 113 atoms): 31 to 132 s each on one H100.", "r²SCAN relaxation of an element's crystal in our DFT code (1 atoms): 9 s on 8 vCPUs (AMD EPYC).", "PBEsol relaxation of an element's crystal in our DFT code (1 atoms): 7 s on 8 vCPUs (AMD EPYC).", "RPBE relaxation of an element's crystal in our DFT code (1 atoms): 8 s on 8 vCPUs (AMD EPYC)."]}